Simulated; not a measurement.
{"formula": "Sr3CdO4", "space_group": "Cmmm", "property": "refractive index and optical absorption", "method": {"name": "r²SCAN by independent particles, moved to HSE06's gap, without excitons, local fields, phonons or spin–orbit coupling", "program": "dft", "known_error": "In our tests on 54 crystals with direct gaps over 1.2 eV, it missed the refractive index measured below the gap by 3% on average, while Abbe numbers were about a quarter too high, and absorption near the edge was often only half the measured."}, "notes": ["The onsets share the error of HSE06's gap. In our tests on 31 oxides and halides of Zn, Cd, Ga, In, Ge, Sn or Sb, HSE06's gap was nearly always narrower than the measured one, by 0.55 eV on average.", "The remaining notes are on the crystal's structure and ground state.", "The gap in r²SCAN is typically 20 to 30% too narrow, by our tests."], "caution": "The crystal's structure or ground state is in some doubt; see the notes after the results.", "structure": {"cell": {"a": 7.091, "b": 10.095, "c": 3.584}, "sites": [["Sr", "2a", 0, 0, 0], ["Sr", "4f", 0.25, 0.25, 0.5], ["Cd", "2b", 0.5, 0, 0], ["O", "4h", 0.2579, 0, 0.5], ["O", "4i", 0, 0.2512, 0]], "relaxed_in": "r²SCAN", "starting_structure": "a calculated one from the Alexandria database"}, "values": {"refractive_index_at_long_wavelengths": 1.93, "electronic_permittivity": 3.73, "refractive_index_at_589_nm": 1.98, "refractive_index_at_589_nm_by_polarisation": {"along a": 1.97, "along b": 1.98, "along c": 1.99}, "birefringence_at_long_wavelengths": 0.014, "birefringence_at_589_nm": 0.016, "abbe_number": 26, "onset_of_direct_absorption_at_1_per_μm_eV": 3.82, "onset_above_band_gap_eV": 0.27, "onset_of_direct_absorption_at_10_per_μm_eV": 4.55, "direct_absorption_at_589_nm_per_μm": 0, "efficiency_of_an_ideal_solar_cell_0.5_μm_thick_by_direct_absorption_percent": 0.3}, "ground_state": {"method": "r²SCAN", "program": "dft", "energy_above_hull_meV_per_atom": 30, "magnetic_order": "none"}, "notes_on_the_results": {"notes": ["Every transition is moved up by 0.94 eV, which makes the least direct gap 3.72 eV, as in HSE06. The band gap in HSE06 is 3.55 eV, and without phonons nothing is absorbed between the two.", "The transition across r²SCAN's least direct gap, at Γ, is allowed: its Kane energy 2|p|²/m is 1.66 eV, as a mean over polarisations (2.4 along a, 0.00 along b and 2.5 along c). That is summed over the 2 transitions within about 0.03 eV of the lowest. Another strong transition lies only 0.12 eV higher, and isn't counted.", "Some polarisation reaches 1 per μm at 3.77 eV, and at 3.86 eV all of them do, a spread of 0.09 eV. By axis, it is first reached at 3.77 eV along a, 3.86 eV along b and 3.79 eV along c.", "Up to 11 eV, the mean ε₂, smoothed by 0.1 eV, has peaks of 3.3 at 6.2 eV and 4.1 at 8.2 eV.", "The remaining notes are on the crystal's structure and ground state.", "Learned potentials relaxed some other structures of this formula and put them higher, and DFT didn't calculate them, so one may still be lower."]}, "run_times": {"this_property": ["HSE06 single point with band energies (8 atoms, 105 k-points, bands at 7 k-points): 12 s on 16 vCPUs (Intel Xeon).", "r²SCAN single point with independent-particle optics (8 atoms, 120 k-points, 60-point k-mesh for the optics, 79 bands, k·p interpolation between the k-points): 32 s on 4 vCPUs (Intel Xeon).", "r²SCAN single point with independent-particle optics (8 atoms, 120 k-points, 1 k-point for the optics, 29 empty bands): 15 s on 4 vCPUs (Intel Xeon).", "Together these used 6.3 vCPU-minutes."]}}